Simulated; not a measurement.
{"defect": "interstitial O", "place": "0.2 Å into the GaN from interface 1, the Ga face, (0001), of GaN under SiO₂", "stack": "SiO₂ on the polar faces of GaN", "series": ["interstitial O in a stack of SiO₂ on the polar faces of GaN, by its depth at interface 1, the Ga face, (0001), of GaN under SiO₂"], "model": "The clean cell has 266 atoms and is 11.5 × 11.5 Å in the plane. It repeats 12 Å of GaN and 13 Å of amorphous SiO₂, with no vacuum. In the plane the GaN has r²SCAN's lattice constant (a = 3.184 Å). The film is one small, fully bonded network of about 2.3 g/cm³, which stands in for the glass. Interface 1 has 12 Ga–O bonds to the film. Interface 2 has seven N–Si and four N–Ga bonds to the film, with four Ga atoms in the film beside it. Both faces' bonding was chosen by counting electrons, to fill every bond and to offset the crystal's polarisation. The cell has one threefold Ga atom and three threefold O atoms. The cell is one of 48 networks that were annealed by switching bonds under a model of springs, with six H atoms on chosen sorts of site. The learned potential PET-MAD relaxed the lowest, and r²SCAN chose among eight for a low energy, a clean gap, a small field in the channel and a usual density. The cell was aged until 47 anneals and pushes with PET-MAD proposed nothing that r²SCAN put 0.01 eV lower. r²SCAN then relaxed its atoms and its period. A real interface has many local structures, and this is only one.", "method": "Plane-wave PAW DFT in our DFT code, with waves that fade out about a cutoff of 510 eV and end at 561, the one k-point (¼, ¼, ¼) and 0.01 eV of Gaussian smearing. The meta-GGA r²SCAN and the screened hybrid HSE06 each relaxed all the atoms, at a fixed lattice. The learned potential PET-MAD, which knows no charge, relaxed 80 starts near this site and proposed 23 forms. Rough neutral single points, and then the relaxed states' orbitals, suggested which charges could be stable with the Fermi level between about -1.0 and 4.8 eV on HSE06's scale below. No charge past ±4 was tried, nor past ±2 in a cell that differs from the clean one only by an O atom or an added H. r²SCAN relaxed the likeliest forms, and some that were built by rule, with the charge +2, +1, 0, −1 or −2. In each charge that it held, it also relaxed any new form among the lowest two that another learned potential found from those forms and 32 or more distortions. That search had two rounds, whose starts and forms are counted together, repeats included. The second had more and other distortions, and handed up to twice as many forms to r²SCAN. HSE06 relaxed the lowest of them and further starts, with the charge +2, +1, 0, −1 or −2. Each charge's lowest state was then solved again, in every functional, with a free spin and a search for lower electronic states. A charge counts only if it stays at the defect. Its periodic images are removed by this study's own solution of Komsa and Pasquarello's model, with a Gaussian charge and a fitted dipole between layers of calculated permittivity, lined up at the far atoms. As a check, HSE06 relaxed each state again in a cell of twice the area, without that search. A layer's band edges are calculated apart, in the same functional on a k-mesh, and lined up by the potential at its inner atoms. They are the bulk material's, and lack a thin layer's confinement, though a monolayer's are those of the lone sheet. A crystal's have r²SCAN's shift from spin–orbit coupling, which nothing else has, and a glass's lie in the tails of its bands. No energy has vibrations or temperature.", "known_errors": "Against 10 measured levels of dangling bonds at Si and SiC under SiO₂, HSE06 was 0.58 eV off on average (28% of the gap). That failed our check, as it did no better between like cases than predicting no change. On Si its +1/0 levels were on average 0.31 eV too low (28%), and its 0/−1 levels 0.13 eV too high (12%). On SiC those of a C adatom over a second-layer C, which may not be the measured centre, were 2.01 eV too high (62%). On the hollow site, which was tried afterwards, its +1/0 level was 0.43 eV too low (13%), and its 0/−1 level 0.92 eV too high (28%). Against 46 measured levels of main-group defects in bulk crystals, placed in the middle of such stacks' channels, HSE06 gave a value for 43, and was 0.13 eV off on average (7% of the gap). That missed our marks, but beat predicting no change between like cases. Against 24 measured levels of transition metals placed likewise, HSE06 was 0.18 eV off on average (13% of the gap). That passed our check. Against 9 measured levels in insulators, which are less surely assigned, HSE06 gave a value for 7, and was 0.54 eV off on average (8% of the insulator's calculated gap), mostly too low. That missed our marks, but beat predicting no change between like cases. Against 36 measured valence offsets at insulators, HSE06 was 0.73 eV off on average (36% of their size), mostly too low. That missed our marks, but beat predicting no change between like cases. HSE06's isotropic hyperfine couplings were a median of 22% from 9 measured ones. That missed our marks, but beat predicting no change between like cases. This stack's HSE06 barrier for holes from GaN into amorphous SiO₂, at its (0001) face, is 1.16 eV (53%) under the median of 4 laboratories' measurements, which span 1.4 eV. This stack's HSE06 barrier for holes from GaN into amorphous SiO₂, at its (000-1) face, is 1.60 eV (60%) under the median of 2 laboratories' measurements, which span 1.1 eV. This stack's HSE06 barrier for electrons from GaN into amorphous SiO₂, at its (0001) face, is 0.31 eV (11%) over one laboratory's measurement. This stack's HSE06 barrier for electrons from GaN into amorphous SiO₂, at its (000-1) face, is 1.10 eV (52%) over one laboratory's measurement. A 4×4 k-mesh moved r²SCAN's formation energies of seven defects by up to 0.03 eV (about 1%) in a stack on Si that is 12 Å wide, and a Si vacancy's by 0.18 eV (about 5%) in one of 11 Å. The search for forms had one round unless the method says two, and it can miss a lower one, above all in a glass. After one round, a harder search put some charge over 0.1 eV lower in r²SCAN in 18 of 70 random defects, by 0.55 eV on average (19% of those formation energies) and up to 1.3. After two, a third round did so in 8 of 50 others, by 0.47 eV on average (23% of those formation energies) and up to 1.0. A state with fewer than two unpaired electrons had our DFT code's light search for lower electronic states, and its standard one lowered none of 180 such states. In 139 defects, VASP's r²SCAN levels on the same structures differed by 0.02 eV on average (0.8% of the first layer's HSE06 gap).", "notes": ["In HSE06 these atoms have left their sites in the clean stack, by up to 3.6 Å: in charge +2 and +1, N134. The energies and levels of such a charge include that rearrangement.", "In HSE06's charge +2 and +1 the added atom has pushed one of the stack's own over 2 Å away. The place given is the added atom's, and the trap may lie several Å from it.", "A cell of twice the area moves HSE06's energy of charge −1 by +0.16 eV and −2 by +0.21 eV, so the values aren't converged to better than that.", "In charge +2 it lies 1.4 Å into the GaN from interface 1, the Ga face, (0001), of GaN under SiO₂.", "In charge +1 it lies 1.4 Å into the GaN from interface 1, the Ga face, (0001), of GaN under SiO₂.", "In charge −1 it lies 2.0 Å into the GaN from interface 1, the Ga face, (0001), of GaN under SiO₂.", "In charge −2 it lies 2.2 Å into the GaN from interface 1, the Ga face, (0001), of GaN under SiO₂."], "conventions": "Edges, levels and orbitals count from each functional's own valence edge of GaN, where that layer comes nearest to the defect. A formation energy has the Fermi level there, and exchanges atoms with O₂ molecules. Atoms keep their numbers in the clean stack. The near atoms' places count from the defect's centre, with z across the layers. Each is at its periodic image nearest that, so a bond may cross the cell's edge. An IAO charge is an atom's charge in our DFT code's intrinsic atomic orbitals. A distortion includes any shift of whole layers against each other, which so small a cell can exaggerate.", "band_edges_eV": {"HSE06": {"GaN": {"valence": 0.0, "conduction": 3.21}, "amorphous SiO₂": {"valence": -1.04, "conduction": 6.44}}, "HISS": {"GaN": {"valence": 0.0, "conduction": 4.06}, "amorphous SiO₂": {"valence": -1.33, "conduction": 7.21}}, "TASK": {"GaN": {"valence": 0.0, "conduction": 3.11}, "amorphous SiO₂": {"valence": -0.92, "conduction": 7.58}}, "r²SCAN": {"GaN": {"valence": 0.0, "conduction": 2.36}, "amorphous SiO₂": {"valence": -0.76, "conduction": 5.6}}, "G₀W₀ from HSE06, in the bulk crystal, on HSE06's scale, with no like correction to the defect's levels": {"known_error": "G₀W₀'s edges aren't shown to be better than the hybrids'. It has no vertex terms or vibrations, its gap of Si is 1.41 eV, or 26% over the 1.12 measured at room temperature, and a start from r²SCAN made seven crystals' gaps 6 to 15% narrower.", "GaN": {"valence": -0.8, "conduction": 3.11}}}, "lowest held charges as the Fermi level rises through the gap of GaN": {"HSE06": ["+2", "+1", "0", "−1", "−2"], "HISS": ["+2", "+1", "0", "−1", "−2"], "TASK": ["+2", "+1", "0", "−1", "−2"], "r²SCAN": ["+2", "+1", "0", "−1", "−2"]}, "charge_transition_levels": [{"charges": "+2/+1", "eV": {"HSE06": 0.98, "HISS": 1.42, "TASK": 0.56, "r²SCAN": 0.45}, "against GaN": {"in the gap": ["HSE06", "HISS", "TASK", "r²SCAN"]}, "in_HSE06": {"both_charges_can_be_the_lowest": true, "mass_weighted_distortion_angstrom_root_u": 8.8, "that without the shift of the whole GaN against the rest": 7.7, "note_on_the_distortion": "Its largest move is O154's, about 6 Å from the defect, and may be a rearrangement of the stack's own. The atoms within 5 Å of the defect give 3.8 Å√u.", "from the edges of GaN, eV": {"over_valence": 0.98, "under_conduction": 2.23}, "from the edges of amorphous SiO₂, eV": {"over_valence": 2.02, "under_conduction": 5.45}, "at the fixed atoms of charge +2": {"vertical_level_eV": 1.98, "relaxation_energy_eV": 0.99}, "at the fixed atoms of charge +1": {"vertical_level_eV": -0.14, "relaxation_energy_eV": 1.12}, "eV in a cell of twice the area": 1.05}}, {"charges": "+1/0", "eV": {"HSE06": 1.35, "HISS": 1.77, "TASK": 0.67, "r²SCAN": 0.84}, "against GaN": {"in the gap": ["HSE06", "HISS", "TASK", "r²SCAN"]}, "in_HSE06": {"both_charges_can_be_the_lowest": true, "note": "The two charges differ in their bonds, so the distortion and any relaxation energy include that rebonding, which may have a barrier.", "from the edges of GaN, eV": {"over_valence": 1.35, "under_conduction": 1.86}, "from the edges of amorphous SiO₂, eV": {"over_valence": 2.38, "under_conduction": 5.09}, "eV in a cell of twice the area": 1.33}}, {"charges": "0/−1", "eV": {"HSE06": 2.22, "HISS": 2.78, "TASK": 1.06, "r²SCAN": 1.4}, "against GaN": {"in the gap": ["HSE06", "HISS", "TASK", "r²SCAN"]}, "in_HSE06": {"both_charges_can_be_the_lowest": true, "mass_weighted_distortion_angstrom_root_u": 17.9, "that without the shift of the whole GaN against the rest": 15.8, "note": "The two charges differ in their bonds, so the distortion and any relaxation energy include that rebonding, which may have a barrier.", "from the edges of GaN, eV": {"over_valence": 2.22, "under_conduction": 0.99}, "from the edges of amorphous SiO₂, eV": {"over_valence": 3.26, "under_conduction": 4.21}, "eV in a cell of twice the area": 2.43}}, {"charges": "−1/−2", "eV": {"HSE06": 2.66, "HISS": 3.23, "TASK": 2.16, "r²SCAN": 2.1}, "against GaN": {"in the gap": ["HSE06", "HISS", "TASK", "r²SCAN"]}, "in_HSE06": {"both_charges_can_be_the_lowest": true, "mass_weighted_distortion_angstrom_root_u": 3.0, "from the edges of GaN, eV": {"over_valence": 2.66, "under_conduction": 0.55}, "from the edges of amorphous SiO₂, eV": {"over_valence": 3.69, "under_conduction": 3.78}, "at the fixed atoms of charge −1": {"vertical_level_eV": 3.91, "relaxation_energy_eV": 1.26}, "at the fixed atoms of charge −2": {"vertical_level_eV": 1.49, "relaxation_energy_eV": 1.16}, "eV in a cell of twice the area": 2.7}}], "U = E(q+1) + E(q−1) − 2E(q), in eV, by q": {"+1": {"HSE06": 0.37, "HISS": 0.34, "TASK": 0.11, "r²SCAN": 0.39}, "0": {"HSE06": 0.87, "HISS": 1.01, "TASK": 0.39, "r²SCAN": 0.55}, "−1": {"HSE06": 0.43, "HISS": 0.46, "TASK": 1.09, "r²SCAN": 0.71}}, "charge_states": [{"charge": "+2", "formation_energy_eV": {"HSE06": -2.12, "HISS": -3.19, "r²SCAN": -1.21}, "in_HSE06": {"net_spin_moment_mu_B": 2, "atoms": [{"atom": "O267", "bonds_angstrom": {"Ga150": 1.93, "Ga119": 2.041, "Ga139": 2.052, "Ga147": 2.122}, "bond_angles_degrees": [105.4, 108.1, 109.2, 110.1, 111.7, 112.0], "iao_charge": -0.7}, {"atom": "N134", "bonds_angstrom": {"N135": 1.267, "Ga149": 1.981, "Ga142": 2.047}, "bond_angles_degrees": [107.0, 107.5, 137.9], "iao_charge": -0.24, "iao_charge_in_the_clean_stack": -0.86}, {"atom": "N135", "bonds_angstrom": {"N134": 1.267, "Ga150": 1.936, "Ga120": 2.045}, "bond_angles_degrees": [110.8, 120.7, 127.8], "iao_charge": -0.3, "iao_charge_in_the_clean_stack": -0.84}, {"atom": "Ga119", "bonds_angstrom": {"N102": 1.91, "N105": 1.91, "N94": 1.91, "O267": 2.041}, "bond_angles_degrees": [104.8, 106.6, 106.6, 112.0, 112.3, 113.9], "iao_charge": 0.91, "iao_charge_in_the_clean_stack": 0.85}, {"atom": "Ga139", "bonds_angstrom": {"O261": 1.748, "N127": 1.891, "N132": 1.921, "O267": 2.052}, "bond_angles_degrees": [95.6, 104.9, 107.4, 109.4, 111.8, 125.9], "iao_charge": 1.0, "iao_charge_in_the_clean_stack": 0.95}, {"atom": "Ga147", "bonds_angstrom": {"O241": 1.792, "N133": 1.931, "N131": 1.936, "O267": 2.122}, "bond_angles_degrees": [96.8, 103.9, 107.4, 108.0, 113.6, 124.9], "iao_charge": 1.02, "iao_charge_in_the_clean_stack": 0.96}, {"atom": "Ga150", "bonds_angstrom": {"N129": 1.856, "O153": 1.91, "O267": 1.93, "N135": 1.936}, "bond_angles_degrees": [87.3, 95.1, 100.4, 109.7, 112.3, 149.2], "iao_charge": 1.04, "iao_charge_in_the_clean_stack": 0.95}, {"atom": "Ga142", "bonds_angstrom": {"O154": 1.753, "N126": 1.925, "N121": 1.952, "N134": 2.047}, "bond_angles_degrees": [96.1, 99.2, 110.7, 110.9, 115.0, 121.6], "iao_charge": 1.0, "iao_charge_in_the_clean_stack": 0.97}], "new_bonds_angstrom": {"Ga119–O267": 2.04, "N134–N135": 1.27, "N134–Ga142": 2.05, "N134–Ga149": 1.98, "Ga139–O267": 2.05, "Ga147–O267": 2.12, "Ga150–O267": 1.93}, "broken_bonds_angstrom": {"Ga119–N134": 4.6, "N134–Ga139": 5.49, "N134–Ga147": 3.83, "N134–Ga150": 2.66, "N135–Ga142": 2.7, "N135–Ga149": 2.65}, "largest_move_of_a_host_atom_angstrom": {"within 5 Å": 3.61, "beyond": 0.33}, "hirshfeld_spins": {"N134": 0.78, "N135": 0.71}, "hyperfine_couplings_MHz": [{"atom": "Ga150", "isotope": "Ga-69", "isotropic": 136.7, "principal_values": [123.2, 125.7, 161.0]}, {"atom": "Ga149", "isotope": "Ga-69", "isotropic": 122.7, "principal_values": [109.9, 110.7, 147.4]}, {"atom": "Ga142", "isotope": "Ga-69", "isotropic": 65.7, "principal_values": [56.9, 57.1, 83.3]}, {"atom": "Ga120", "isotope": "Ga-69", "isotropic": 38.6, "principal_values": [28.2, 29.0, 58.5]}], "localised_orbitals": [{"eV": 1.62, "spin": "down", "filling": 0.0, "share_on_the_near_atoms": 0.54, "largest_shares": {"N135": 0.46, "N134": 0.2, "Ga149": 0.08}}], "included_correction_for_periodic_images_eV": 0.41, "near_atoms_angstrom": {"N134": [0.68, 0.08, -0.45], "N135": [0.06, 0.7, -1.37], "Ga149": [-0.03, -1.77, -0.41], "Ga150": [-1.02, 2.12, -0.62], "Ga142": [2.48, 1.03, -0.2], "N133": [-1.82, -1.77, -1.1], "O153": [0.09, 2.69, 0.82], "O241": [-2.77, -0.05, 1.32], "Ga147": [-3.1, -0.51, -0.38], "O154": [2.68, 0.78, 1.53], "N123": [1.34, -2.59, -1.42], "O267": [-2.7, 1.39, -1.23], "O152": [0.32, -3.19, 0.81], "Ga120": [0.33, 0.54, -3.39], "H155": [2.75, -2.02, 1.0], "Ga141": [3.0, -2.05, -0.51], "N126": [3.52, -0.24, -1.2], "O243": [-1.83, 2.1, 2.5], "N121": [2.6, 2.81, -1.0], "N129": [-0.61, 3.73, -1.46], "N105": [-1.0, 1.83, -3.87], "Ga119": [-2.74, 1.32, -3.27], "O261": [-4.08, 2.2, 1.1], "N102": [-3.16, -0.48, -3.75], "Ga139": [-4.14, 2.7, -0.58], "N131": [-4.84, -0.98, -1.08], "N127": [-3.69, 4.41, -1.24], "N132": [5.62, 2.12, -1.2], "N94": [-4.07, 2.59, -3.78]}}, "change of HSE06's formation energy in a cell of twice the area, eV": -0.1, "higher_forms_without_the_electronic_search": {"r²SCAN": [{"eV_higher": 0.67, "net_spin_moment_mu_B": 0, "new_bonds_angstrom": {"Ga119–O267": 2.04, "N134–N135": 1.26, "N134–Ga142": 2.03, "N134–Ga149": 1.97, "Ga139–O267": 2.08, "Ga147–O267": 2.13, "Ga150–O267": 1.95}, "broken_bonds_angstrom": {"Ga119–N134": 4.57, "N134–Ga139": 5.43, "N134–Ga147": 3.78, "N134–Ga150": 2.63, "N135–Ga142": 2.74, "N135–Ga149": 2.58}}, {"eV_higher": 1.09, "net_spin_moment_mu_B": 0, "new_bonds_angstrom": {"Ga119–O267": 2.04, "N134–Si204": 1.89, "N134–O243": 1.24, "Ga139–O267": 2.03, "Ga147–O267": 2.05, "Ga150–O267": 1.99}, "broken_bonds_angstrom": {"Ga119–N134": 5.03, "N134–Ga139": 3.4, "N134–Ga147": 3.52, "Ga150–O153": 3.15, "Si204–O243": 2.67}}, {"eV_higher": 1.68, "net_spin_moment_mu_B": 0, "new_bonds_angstrom": {"Ga119–O267": 1.99, "N134–O261": 1.49, "N134–O267": 1.42, "Ga139–O151": 1.98, "Ga147–O267": 1.95}, "broken_bonds_angstrom": {"Ga119–N134": 2.94, "N134–Ga147": 2.78, "Ga137–O151": 2.7}}, {"eV_higher": 1.95, "net_spin_moment_mu_B": 0, "new_bonds_angstrom": {"N97–N135": 1.26, "Ga106–N135": 1.98, "Ga120–O267": 2.13, "Ga142–O267": 2.11, "Ga149–O267": 2.1, "Ga150–O267": 2.0}, "broken_bonds_angstrom": {"N97–Ga106": 2.68, "N97–Ga120": 2.62, "N135–Ga142": 2.96, "N135–Ga149": 4.36, "N135–Ga150": 3.85}}, {"eV_higher": 2.53, "net_spin_moment_mu_B": 0, "new_bonds_angstrom": {"N133–O267": 1.38, "Ga147–O267": 1.97, "Ga149–O267": 1.95}, "broken_bonds_angstrom": {"N133–Ga147": 2.73, "N133–Ga149": 2.56, "Ga136–O153": 2.66}}]}}, {"charge": "+1", "formation_energy_eV": {"HSE06": -1.13, "HISS": -1.77, "r²SCAN": -0.76}, "in_HSE06": {"net_spin_moment_mu_B": 1, "atoms": [{"atom": "O267", "bonds_angstrom": {"Ga150": 1.995, "Ga119": 2.008, "Ga139": 2.023, "Ga147": 2.107}, "bond_angles_degrees": [107.4, 107.8, 109.4, 110.0, 111.1, 111.1], "iao_charge": -0.7}, {"atom": "N134", "bonds_angstrom": {"N135": 1.36, "Ga149": 1.916, "Ga142": 1.927}, "bond_angles_degrees": [100.8, 104.4, 139.8], "iao_charge": -0.33, "iao_charge_in_the_clean_stack": -0.86}, {"atom": "Ga119", "bonds_angstrom": {"N105": 1.913, "N102": 1.916, "N94": 1.922, "O267": 2.008}, "bond_angles_degrees": [104.7, 107.1, 107.2, 112.0, 112.4, 112.8], "iao_charge": 0.91, "iao_charge_in_the_clean_stack": 0.85}, {"atom": "Ga139", "bonds_angstrom": {"O261": 1.755, "N127": 1.896, "N132": 1.926, "O267": 2.023}, "bond_angles_degrees": [96.6, 105.8, 107.2, 110.0, 112.8, 122.9], "iao_charge": 1.0, "iao_charge_in_the_clean_stack": 0.95}, {"atom": "Ga147", "bonds_angstrom": {"O241": 1.801, "N133": 1.939, "N131": 1.958, "O267": 2.107}, "bond_angles_degrees": [96.2, 104.1, 109.5, 109.7, 112.2, 123.2], "iao_charge": 1.02, "iao_charge_in_the_clean_stack": 0.96}, {"atom": "Ga150", "bonds_angstrom": {"N135": 1.845, "N129": 1.856, "O153": 1.983, "O267": 1.995}, "bond_angles_degrees": [84.6, 96.7, 104.3, 109.3, 117.5, 145.8], "iao_charge": 1.02, "iao_charge_in_the_clean_stack": 0.95}, {"atom": "N135", "bonds_angstrom": {"N134": 1.36, "Ga150": 1.845, "Ga120": 1.937}, "bond_angles_degrees": [108.8, 118.7, 130.7], "iao_charge": -0.57, "iao_charge_in_the_clean_stack": -0.84}, {"atom": "Ga142", "bonds_angstrom": {"O154": 1.847, "N134": 1.927, "N126": 1.944, "N121": 1.97}, "bond_angles_degrees": [88.0, 99.2, 109.7, 110.4, 118.8, 123.7], "iao_charge": 0.99, "iao_charge_in_the_clean_stack": 0.97}], "new_bonds_angstrom": {"Ga119–O267": 2.01, "N134–N135": 1.36, "N134–Ga142": 1.93, "N134–Ga149": 1.92, "Ga139–O267": 2.02, "Ga147–O267": 2.11, "Ga150–O267": 2.0}, "broken_bonds_angstrom": {"Ga119–N134": 4.7, "N134–Ga139": 5.52, "N134–Ga147": 3.86, "N134–Ga150": 2.62, "N135–Ga142": 2.62, "N135–Ga149": 2.55}, "largest_move_of_a_host_atom_angstrom": {"within 5 Å": 3.67, "beyond": 1.06}, "hirshfeld_spins": {"N134": 0.57, "N135": 0.19}, "hyperfine_couplings_MHz": [{"atom": "Ga150", "isotope": "Ga-69", "isotropic": 393.1, "principal_values": [372.3, 374.3, 432.6]}, {"atom": "Ga120", "isotope": "Ga-69", "isotropic": 179.1, "principal_values": [157.6, 158.4, 221.3]}, {"atom": "N134", "isotope": "N-14", "isotropic": 36.5, "principal_values": [1.5, 3.4, 104.5]}, {"atom": "Ga142", "isotope": "Ga-69", "isotropic": -73.6, "principal_values": [-81.3, -77.5, -62.1]}], "localised_orbitals": [{"eV": 0.01, "spin": "up", "filling": 1.0, "share_on_the_near_atoms": 0.58, "largest_shares": {"N135": 0.51, "N134": 0.17}}, {"eV": 0.23, "spin": "down", "filling": 1.0, "share_on_the_near_atoms": 0.55, "largest_shares": {"N135": 0.47, "N134": 0.2}}], "included_correction_for_periodic_images_eV": 0.11, "near_atoms_angstrom": {"N134": [0.67, 0.06, -0.32], "N135": [0.01, 0.65, -1.35], "Ga149": [-0.04, -1.72, -0.41], "Ga150": [-0.96, 2.07, -0.7], "Ga142": [2.37, 0.96, -0.26], "N133": [-1.87, -1.79, -1.08], "O153": [0.14, 2.78, 0.79], "O241": [-2.78, -0.02, 1.31], "Ga147": [-3.15, -0.49, -0.39], "N123": [1.29, -2.62, -1.44], "O152": [0.32, -3.19, 0.8], "Ga120": [0.27, 0.5, -3.27], "O267": [-2.76, 1.4, -1.24], "H155": [2.76, -1.97, 0.97], "Ga141": [2.94, -2.06, -0.56], "N126": [3.43, -0.29, -1.31], "O243": [-1.79, 2.14, 2.44], "O154": [3.6, 0.75, 1.11], "N121": [2.52, 2.77, -1.03], "N129": [-0.68, 3.74, -1.47], "N105": [-1.04, 1.8, -3.85], "Ga119": [-2.78, 1.31, -3.25], "O261": [-4.09, 2.23, 1.11], "N102": [-3.23, -0.49, -3.73], "Ga139": [-4.19, 2.67, -0.59], "N131": [-4.95, -0.94, -1.02], "N127": [-3.74, 4.39, -1.24], "N132": [5.56, 2.08, -1.18], "N94": [-4.13, 2.57, -3.77]}}, "change of HSE06's formation energy in a cell of twice the area, eV": -0.03, "higher_forms_without_the_electronic_search": {"HSE06": [{"eV_higher": 0.12, "net_spin_moment_mu_B": 1, "new_bonds_angstrom": {"Ga119–O267": 1.99, "N134–Si204": 1.84, "N134–O243": 1.31, "Ga139–O267": 2.05, "Ga147–O267": 2.05, "Ga150–O267": 2.03}, "broken_bonds_angstrom": {"Ga119–N134": 4.87, "N134–Ga139": 3.36, "N134–Ga147": 3.42, "Ga137–O151": 2.58, "Ga150–O153": 3.02, "Si204–O243": 2.66}}], "r²SCAN": [{"eV_higher": 0.18, "net_spin_moment_mu_B": 1, "new_bonds_angstrom": {"Ga119–O267": 2.0, "N134–Si204": 1.84, "N134–O243": 1.33, "Ga139–O267": 2.04, "Ga147–O267": 2.05, "Ga150–O267": 2.04}, "broken_bonds_angstrom": {"Ga119–N134": 4.89, "N134–Ga139": 3.39, "N134–Ga147": 3.42, "Ga137–O151": 2.47, "Ga150–O153": 3.03, "Si204–O243": 2.66}}, {"eV_higher": 0.47, "net_spin_moment_mu_B": 1, "new_bonds_angstrom": {"Ga119–O267": 1.85, "N129–N134": 1.39, "Ga139–O267": 1.89, "Ga147–O267": 1.85, "Ga150–O241": 2.06}, "broken_bonds_angstrom": {"Ga119–N134": 3.07, "N129–Ga150": 2.74, "N134–Ga139": 2.41, "N134–Ga147": 3.62}}, {"eV_higher": 0.65, "net_spin_moment_mu_B": 1, "new_bonds_angstrom": {"Ga120–O267": 1.99, "N135–O267": 1.38, "Ga150–O267": 1.95}, "broken_bonds_angstrom": {"Ga120–N135": 3.05, "N135–Ga150": 2.7}}, {"eV_higher": 1.1, "net_spin_moment_mu_B": 1, "new_bonds_angstrom": {"Ga119–O267": 1.95, "N134–O267": 1.37, "Ga147–O267": 1.99}, "broken_bonds_angstrom": {"Ga119–N134": 2.8, "N134–Ga147": 2.73}}, {"eV_higher": 1.32, "net_spin_moment_mu_B": 1, "new_bonds_angstrom": {"N133–O267": 1.37, "Ga147–O267": 1.97, "Ga149–O267": 1.96}, "broken_bonds_angstrom": {"N133–Ga147": 2.71, "N133–Ga149": 2.62}}, {"eV_higher": 1.43, "net_spin_moment_mu_B": 1, "new_bonds_angstrom": {"Ga118–O267": 1.97, "N133–O267": 1.35, "Ga147–O267": 2.04}, "broken_bonds_angstrom": {"Ga118–N133": 2.84, "N133–Ga147": 2.72, "Ga136–O153": 2.88}}]}}, {"charge": "0", "formation_energy_eV": {"HSE06": 0.21, "HISS": 0.0, "r²SCAN": 0.09}, "in_HSE06": {"net_spin_moment_mu_B": 0, "atoms": [{"atom": "O267", "bonds_angstrom": {"N135": 1.491, "Ga149": 1.817}, "bond_angles_degrees": [109.2], "iao_charge": -0.49}, {"atom": "N135", "bonds_angstrom": {"O267": 1.491, "Ga150": 1.935, "Ga142": 1.944, "Ga120": 2.007}, "bond_angles_degrees": [79.7, 97.5, 106.2, 116.5, 119.7, 131.5], "iao_charge": -0.53, "iao_charge_in_the_clean_stack": -0.84}, {"atom": "Ga149", "bonds_angstrom": {"O267": 1.817, "N123": 1.893, "N133": 1.921, "O152": 1.951}, "bond_angles_degrees": [82.1, 100.9, 112.5, 118.5, 119.5, 124.2], "iao_charge": 1.05, "iao_charge_in_the_clean_stack": 0.98}], "new_bonds_angstrom": {"N135–O267": 1.49, "Ga149–O267": 1.82}, "broken_bonds_angstrom": {"N135–Ga149": 2.7}, "largest_move_of_a_host_atom_angstrom": {"within 5 Å": 0.39, "beyond": 0.16}, "included_correction_for_periodic_images_eV": 0.0, "near_atoms_angstrom": {"O267": [0.0, 0.0, 0.0], "N135": [0.58, 0.75, -1.15], "Ga149": [-0.11, -1.76, -0.42], "Ga150": [-0.83, 1.96, -0.63], "Ga142": [2.34, 1.07, -0.39], "N133": [-1.9, -1.86, -1.12], "O153": [0.21, 2.83, 0.86], "Ga147": [-3.04, -0.44, -0.41], "O154": [2.69, 0.78, 1.35], "N134": [-2.58, 1.32, -1.19], "N123": [1.31, -2.55, -1.39], "Ga120": [0.39, 0.49, -3.14], "O241": [-3.01, -0.11, 1.39], "O152": [0.29, -3.22, 0.82], "H155": [2.77, -2.08, 1.01], "O243": [-1.81, 2.06, 2.38], "Ga141": [2.99, -2.03, -0.51]}}, "change of HSE06's formation energy in a cell of twice the area, eV": -0.04, "higher_forms_without_the_electronic_search": {"HSE06": [{"eV_higher": 0.19, "net_spin_moment_mu_B": 0, "new_bonds_angstrom": {"Ga120–O267": 1.86, "N135–O267": 1.5, "Ga150–O267": 1.95}, "broken_bonds_angstrom": {"Ga120–N135": 3.26, "Ga150–O153": 2.87}}], "r²SCAN": [{"eV_higher": 0.17, "net_spin_moment_mu_B": 0, "new_bonds_angstrom": {"Ga120–O267": 1.86, "N135–O267": 1.54, "Ga150–O267": 1.95}, "broken_bonds_angstrom": {"Ga120–N135": 3.3, "Ga150–O153": 2.88}}, {"eV_higher": 0.25, "net_spin_moment_mu_B": 0, "new_bonds_angstrom": {"Ga120–O267": 1.85, "N135–O267": 1.52, "Ga149–O267": 2.05, "Ga150–O243": 2.2}, "broken_bonds_angstrom": {"Ga120–N135": 3.26, "Ga150–O153": 2.83}}, {"eV_higher": 0.47, "net_spin_moment_mu_B": 0, "new_bonds_angstrom": {"Ga119–O267": 1.93, "N134–Si204": 1.8, "N134–O243": 1.46, "Ga139–O267": 2.04, "Ga144–O261": 2.05, "Ga147–O267": 2.02, "Ga150–O267": 2.22}, "broken_bonds_angstrom": {"Ga119–N134": 4.44, "N134–Ga139": 2.42, "N134–Ga147": 3.29, "Ga137–O151": 2.57, "Si204–O243": 2.57}}, {"eV_higher": 0.77, "net_spin_moment_mu_B": 0, "new_bonds_angstrom": {"N133–O267": 1.51, "Ga147–O267": 1.84, "Ga149–O267": 1.98}, "broken_bonds_angstrom": {"N133–Ga147": 2.81}}, {"eV_higher": 1.29, "net_spin_moment_mu_B": 0, "new_bonds_angstrom": {"Ga119–O267": 1.88, "N134–O267": 1.46, "Ga147–O267": 1.87}, "broken_bonds_angstrom": {"N134–Ga147": 2.91}}]}}, {"charge": "−1", "formation_energy_eV": {"HSE06": 2.43, "HISS": 2.78, "r²SCAN": 1.48}, "in_HSE06": {"net_spin_moment_mu_B": 1, "atoms": [{"atom": "O267", "bonds_angstrom": {"Ga120": 1.794, "Ga150": 1.918, "Ga149": 1.927}, "bond_angles_degrees": [100.3, 128.7, 128.8], "iao_charge": -0.74}, {"atom": "N135", "bonds_angstrom": {"Ga142": 1.954, "Ga149": 1.994, "Ga150": 2.028}, "bond_angles_degrees": [94.4, 107.2, 108.5], "iao_charge": -0.54, "iao_charge_in_the_clean_stack": -0.84}, {"atom": "Ga120", "bonds_angstrom": {"O267": 1.794, "N97": 1.915, "N105": 1.919, "N104": 1.924}, "bond_angles_degrees": [96.0, 97.3, 110.5, 115.3, 116.2, 117.3], "iao_charge": 0.92, "iao_charge_in_the_clean_stack": 0.85}, {"atom": "Ga137", "bonds_angstrom": {"N124": 1.878, "N132": 1.904, "N121": 1.931}, "bond_angles_degrees": [110.1, 114.6, 118.1], "iao_charge": 0.98, "iao_charge_in_the_clean_stack": 0.98}, {"atom": "O151", "bonds_angstrom": {"Si191": 1.619, "Ga140": 1.881}, "bond_angles_degrees": [134.0], "iao_charge": -0.85, "iao_charge_in_the_clean_stack": -0.81}, {"atom": "Ga149", "bonds_angstrom": {"N123": 1.922, "O267": 1.927, "N133": 1.963, "N135": 1.994}, "bond_angles_degrees": [67.5, 98.2, 109.0, 109.0, 124.7, 126.3], "iao_charge": 0.96, "iao_charge_in_the_clean_stack": 0.98}, {"atom": "O152", "bonds_angstrom": {"Si201": 1.595, "Ga148": 1.811}, "bond_angles_degrees": [125.6], "iao_charge": -0.87, "iao_charge_in_the_clean_stack": -0.81}, {"atom": "Ga150", "bonds_angstrom": {"O267": 1.918, "N129": 1.939, "N134": 1.964, "N135": 2.028}, "bond_angles_degrees": [67.0, 96.6, 102.8, 110.1, 127.9, 129.3], "iao_charge": 0.94, "iao_charge_in_the_clean_stack": 0.95}], "new_bonds_angstrom": {"Ga120–O267": 1.79, "Ga144–O154": 2.23, "Ga149–O267": 1.93, "Ga150–O267": 1.92}, "broken_bonds_angstrom": {"Ga120–N135": 3.9, "Ga137–O151": 2.57, "Ga149–O152": 3.14, "Ga150–O153": 2.98}, "largest_move_of_a_host_atom_angstrom": {"within 5 Å": 1.4, "beyond": 0.87}, "hirshfeld_spins": {"N135": 0.77, "O267": 0.15}, "hyperfine_couplings_MHz": [{"atom": "O267", "isotope": "O-17", "isotropic": -111.3, "principal_values": [-166.0, -84.0, -83.7]}, {"atom": "Ga142", "isotope": "Ga-69", "isotropic": -118.5, "principal_values": [-125.0, -122.6, -107.8]}, {"atom": "N135", "isotope": "N-14", "isotropic": 37.4, "principal_values": [-2.8, -2.1, 117.0]}, {"atom": "Ga150", "isotope": "Ga-69", "isotropic": -111.3, "principal_values": [-115.8, -111.5, -106.5]}], "localised_orbitals": [{"eV": 3.72, "spin": "down", "filling": 0.0, "share_on_the_near_atoms": 0.9, "largest_shares": {"N135": 0.58, "O267": 0.14}}], "included_correction_for_periodic_images_eV": 0.09, "near_atoms_angstrom": {"N135": [0.37, 0.45, 0.33], "Ga149": [-0.13, -1.19, -0.68], "O267": [-0.07, 0.37, -1.8], "Ga150": [-0.93, 1.65, -0.66], "Ga142": [2.17, 0.98, -0.21], "N133": [-1.96, -1.78, -1.11], "N123": [1.12, -2.49, -1.35], "O241": [-2.96, 0.0, 1.33], "N134": [-2.77, 1.27, -1.24], "Ga147": [-3.25, -0.45, -0.42], "O243": [-1.56, 2.15, 2.03], "H155": [2.78, -1.94, 1.01], "Ga141": [2.85, -2.05, -0.52], "Ga120": [0.24, 0.48, -3.57], "O153": [0.69, 3.38, 1.14], "N129": [-0.63, 3.45, -1.32], "O154": [3.57, 0.8, 1.07], "N121": [2.48, 2.75, -1.1], "O152": [0.7, -3.68, 1.05], "N104": [-0.22, -1.35, -3.96], "Si201": [-0.55, -3.64, 2.04], "Ga148": [0.67, -4.28, -0.66], "N105": [-1.1, 1.79, -3.97], "N97": [2.04, 1.02, -3.9], "Ga137": [4.27, 3.39, -0.74], "N132": [5.55, 2.04, -1.18], "N124": [4.61, 5.14, -1.32], "O151": [-5.78, 4.64, 0.99], "Ga140": [-5.12, 5.52, -0.53], "Si191": [-5.72, 4.94, 2.58]}}, "change of HSE06's formation energy in a cell of twice the area, eV": 0.16, "higher_forms_without_the_electronic_search": {"HSE06": [{"eV_higher": 0.11, "net_spin_moment_mu_B": 1, "new_bonds_angstrom": {"Ga120–O267": 1.8, "Ga142–O267": 2.08, "Ga144–O154": 2.15, "Ga150–O267": 1.89}, "broken_bonds_angstrom": {"Ga120–N135": 3.85, "Ga137–O151": 2.54, "Ga150–O153": 2.9}}], "r²SCAN": [{"eV_higher": 0.1, "net_spin_moment_mu_B": 1, "new_bonds_angstrom": {"Ga120–O267": 1.8, "Ga142–O267": 2.07, "Ga144–O154": 2.15, "Ga150–O267": 1.89}, "broken_bonds_angstrom": {"Ga120–N135": 3.86, "Ga137–O151": 2.47, "Ga150–O153": 2.89}}]}}, {"charge": "−2", "formation_energy_eV": {"HSE06": 5.09, "HISS": 6.01, "r²SCAN": 3.59}, "in_HSE06": {"net_spin_moment_mu_B": 0, "atoms": [{"atom": "O267", "bonds_angstrom": {"Ga120": 1.775, "Ga150": 1.921, "Ga149": 1.922}, "bond_angles_degrees": [92.9, 126.0, 128.7], "iao_charge": -0.79}, {"atom": "Ga120", "bonds_angstrom": {"O267": 1.775, "N97": 1.92, "N105": 1.938, "N104": 1.942}, "bond_angles_degrees": [88.5, 90.6, 113.9, 116.0, 118.5, 125.4], "iao_charge": 0.91, "iao_charge_in_the_clean_stack": 0.85}, {"atom": "N135", "bonds_angstrom": {"Ga142": 1.867, "Ga149": 1.928, "Ga150": 1.953}, "bond_angles_degrees": [91.7, 107.7, 108.1], "iao_charge": -0.84, "iao_charge_in_the_clean_stack": -0.84}, {"atom": "Ga137", "bonds_angstrom": {"N124": 1.879, "N132": 1.898, "N121": 1.914}, "bond_angles_degrees": [111.0, 115.4, 117.9], "iao_charge": 0.98, "iao_charge_in_the_clean_stack": 0.98}, {"atom": "O151", "bonds_angstrom": {"Si191": 1.611, "Ga140": 1.876}, "bond_angles_degrees": [135.1], "iao_charge": -0.85, "iao_charge_in_the_clean_stack": -0.81}, {"atom": "Ga149", "bonds_angstrom": {"O267": 1.922, "N135": 1.928, "N123": 1.962, "N133": 2.024}, "bond_angles_degrees": [81.3, 84.4, 104.9, 112.0, 126.1, 128.7], "iao_charge": 0.93, "iao_charge_in_the_clean_stack": 0.98}, {"atom": "O152", "bonds_angstrom": {"Si201": 1.593, "Ga148": 1.811}, "bond_angles_degrees": [125.4], "iao_charge": -0.87, "iao_charge_in_the_clean_stack": -0.81}, {"atom": "Ga150", "bonds_angstrom": {"O267": 1.921, "N135": 1.953, "N129": 1.976, "N134": 2.02}, "bond_angles_degrees": [80.7, 83.8, 99.1, 114.5, 128.2, 132.4], "iao_charge": 0.91, "iao_charge_in_the_clean_stack": 0.95}], "new_bonds_angstrom": {"Ga120–O267": 1.77, "Ga144–O154": 2.16, "Ga149–O267": 1.92, "Ga150–O267": 1.92}, "broken_bonds_angstrom": {"Ga120–N135": 3.91, "Ga137–O151": 2.63, "Ga149–O152": 3.25, "Ga150–O153": 3.04}, "largest_move_of_a_host_atom_angstrom": {"within 5 Å": 1.39, "beyond": 1.09}, "localised_orbitals": [{"eV": 1.79, "spin": "both", "filling": 1.0, "share_on_the_near_atoms": 0.92, "largest_shares": {"N135": 0.65, "O267": 0.14}}], "included_correction_for_periodic_images_eV": 0.35, "near_atoms_angstrom": {"N135": [0.38, 0.46, 0.32], "Ga149": [-0.12, -1.12, -0.67], "Ga150": [-0.88, 1.57, -0.68], "O267": [-0.54, 0.21, -2.0], "Ga142": [2.1, 0.95, -0.2], "N133": [-1.98, -1.82, -1.07], "N123": [1.1, -2.49, -1.35], "O241": [-3.0, 0.01, 1.36], "Ga147": [-3.24, -0.45, -0.41], "N134": [-2.81, 1.29, -1.21], "O243": [-1.58, 2.17, 2.12], "Ga141": [2.83, -2.05, -0.53], "H155": [2.79, -1.97, 1.0], "Ga120": [0.21, 0.46, -3.58], "O153": [0.68, 3.43, 1.15], "N129": [-0.64, 3.42, -1.33], "O154": [3.6, 0.77, 1.05], "N121": [2.47, 2.74, -1.1], "O152": [0.71, -3.73, 1.06], "Si201": [-0.54, -3.66, 2.04], "N104": [-0.2, -1.39, -4.01], "Ga148": [0.66, -4.27, -0.67], "N97": [2.02, 1.01, -3.88], "N105": [-1.1, 1.82, -4.01], "Ga137": [4.25, 3.37, -0.76], "N132": [5.53, 2.04, -1.17], "N124": [4.6, 5.13, -1.32], "O151": [-5.77, 4.66, 1.01], "Ga140": [-5.13, 5.52, -0.53], "Si191": [-5.71, 4.95, 2.59]}}, "change of HSE06's formation energy in a cell of twice the area, eV": 0.21, "higher_forms_without_the_electronic_search": {"r²SCAN": [{"eV_higher": 0.28, "net_spin_moment_mu_B": 0, "new_bonds_angstrom": {"Ga120–O267": 1.79, "Ga142–O267": 2.05, "Ga144–O154": 2.05, "Ga150–O267": 1.92}, "broken_bonds_angstrom": {"Ga120–N135": 3.86, "Ga137–O151": 2.44, "Ga150–O153": 2.96}}]}}], "to_add_to_HSE06's_formation_energies_eV": {"with O from amorphous SiO₂ that is in equilibrium with the element Si": 4.29}, "agreement_of_the_functionals": {"formation_energies_of_one_sign": "4 of 5"}, "run_times": ["r²SCAN relaxation in our DFT code, 34 runs (266 to 267 atoms): 59 to 861 s each on 16 vCPUs (AMD EPYC, AMD EPYC 9755, Intel Xeon, Intel Xeon 6975P-C).", "search of the defect's forms with the learned potential PET-MAD, 2 runs (267 atoms): 627 to 682 s each on 16 vCPUs (AMD EPYC).", "r²SCAN single point with a search for lower states in our DFT code, 5 runs (266 to 267 atoms): 203 to 450 s each on 16 vCPUs (AMD EPYC, Intel Xeon).", "r²SCAN rough single points on the proposed forms in our DFT code, 5 runs (267 atoms): 151 to 273 s each on 16 vCPUs (AMD EPYC, Intel Xeon).", "relaxations with a learned potential, and not DFT, 9 runs (267 atoms): 8 to 18 s each on one shared H100.", "r²SCAN single point with a search for lower states in our DFT code, 2 runs (267 atoms): 16 to 29 s each on one H100.", "HSE06 relaxation in our DFT code (266 atoms): 371 s on 16 vCPUs (AMD EPYC).", "HSE06 single point with a search for lower states in our DFT code (266 atoms): 41 s on one H200.", "HSE06 relaxation in our DFT code, 13 runs (267 to 533 atoms): 18 to 119 s each on one H100.", "HSE06 single point with a search for lower states in our DFT code, 9 runs (267 atoms): 39 to 118 s each on one H100.", "HISS single point with a search for lower states in our DFT code, 5 runs (267 atoms): 54 to 114 s each on one H100.", "HISS single point with a search for lower states in our DFT code (266 atoms): 93 s on one H200.", "TASK single point with a search for lower states in our DFT code, 5 runs (267 atoms): 13 to 30 s each on one H100.", "TASK single point with a search for lower states in our DFT code (266 atoms): 142 s on 16 vCPUs (AMD EPYC).", "r²SCAN relaxation in our DFT code (266 atoms): 14 s on one H100.", "HSE06 relaxation in our DFT code (532 atoms): 36 s on one H200."]}